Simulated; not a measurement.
{"formula": "MnF4", "space_group": "P4_2/mnm", "property": "a calculation that gave no result", "of": {"calculation": "magnetocrystalline anisotropy", "settings": {"functional": "r2SCAN", "self-consistent": false}}, "method": {"name": "magnetocrystalline anisotropy, for the crystal as relaxed in r²SCAN+U+rVV10 (U = 1.7 eV on Mn)", "program": "dft"}, "notes": ["The remaining notes are on the crystal's structure and ground state.", "In our tests on five chlorides and bromides, the gap in r²SCAN with a U was up to 1.5 eV too narrow. We have tested no fluoride, whose gap may be several eV too narrow.", "r²SCAN+U+rVV10 can choose the wrong magnetic order, or give one to a crystal that really has none."], "caution": "The crystal's structure or ground state is in some doubt; see the notes after the results.", "structure": {"cell": {"a": 7.931, "c": 3.704}, "sites": [["Mn", "4f", 0.1343, 0.1343, 0], ["F", "4g", 0.1058, 0.8942, 0], ["F", "4g", 0.3757, 0.6243, 0], ["F", "8i", 0.122, 0.349, 0]], "relaxed_in": "r²SCAN+U+rVV10 (U = 1.7 eV on Mn)", "starting_structure": "a guess, made by putting other elements into another crystal's structure, and relaxing or resizing it with learned potentials"}, "ground_state": {"method": "r²SCAN+U+rVV10", "program": "dft", "energy_above_hull_meV_per_atom": 36, "magnetic_order": "antiferromagnetic"}, "notes_on_the_results": {"notes": ["The anisotropy is not settled, since the spins' response to spin–orbit coupling comes out unstable. An unstable response may be the method's fault, or the calculated collinear order may be no minimum.", "The remaining notes are on the crystal's structure and ground state.", "The crystal lies 36 meV per atom above another structure of this formula, one from the Materials Project in space group I4_1/a.", "In rougher runs, whose k-points may differ, another magnetic order lies only 2.3 meV per Mn above the one that is given, and has a gap in r²SCAN+U+rVV10 that is about 0.8 eV narrower."]}, "run_times": {"this_calculation": ["r²SCAN single point with force-theorem magnetic anisotropy, stopped by an error, 3 runs (40 atoms, 3×3×3 k-mesh, spin-polarised): 2.1 to 3.3 min each on 16 vCPUs (Intel Xeon), summing to 7.9 min."]}}